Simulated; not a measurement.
{"formula": "Th2ScAl3", "space_group": "P6_3/mmc", "property": "electric field gradients and quadrupole couplings", "method": {"name": "r²SCAN", "program": "dft", "known_error": "In our tests on 74 crystals, 83 quadrupole couplings of various elements lay typically 10% from the measured ones, and within 25% four times in five, though small ones can be far off."}, "notes": ["The gradients are for atoms at rest. Vzz is the tensor's principal value of largest size. A coupling is the size of eQVzz/h, for the isotope's tabulated quadrupole moment Q (Stone, IAEA, INDC(NDS)-0833, 2021).", "Spin–orbit coupling is left out, which can move the gradients at and beside Th. In our tests it moved some heavy elements' by next to nothing, and Bi's in Bi₂Se₃ by over half.", "We haven't compared a gradient at Th with measurement, so the known error doesn't cover it."], "caution": "Some of these results are doubtful; see the notes after them.", "values": {"sites": {"Th": {"Vzz_1e21_V_per_m2": 4.64, "asymmetry": 0.0, "isotope": "229Th", "quadrupole_coupling_size_MHz": 349, "highest_NQR_line_MHz": 105}, "Sc": {"Vzz_1e21_V_per_m2": 0.46, "asymmetry": 0.0, "isotope": "45Sc", "quadrupole_coupling_size_MHz": 2.44, "highest_NQR_line_MHz": 0.523}, "Al": {"Vzz_1e21_V_per_m2": -2.11, "asymmetry": 0.2, "Vzz_axis": "along c", "isotope": "27Al", "quadrupole_coupling_size_MHz": 7.48, "highest_NQR_line_MHz": 2.23}}}, "structure": {"cell": {"a": 5.846, "c": 9.362}, "sites": [["Th", "4f", "1/3", "2/3", 0.0547], ["Sc", "2a", 0, 0, 0], ["Al", "6h", 0.8269, 0.6538, 0.25]], "relaxed_in": "r²SCAN", "starting_structure": "a guess, made by putting other elements into another crystal's structure, and relaxing or resizing it with learned potentials"}, "ground_state": {"method": "r²SCAN", "program": "dft", "energy_above_hull_meV_per_atom": 0, "magnetic_order": "none"}, "notes_on_the_results": {"notes": ["By Löwdin's projections, Al's p orbital along the axis of Vzz holds 0.86 electrons, and the two across it 0.72 each on average. These counts move charge from anions to cations, so they compare only between sites with like neighbours, and to about 0.03 electron. In our tests an imbalance of under 0.2 electron followed the gradient poorly.", "At Th and Sc, a coarser mesh of k-points may change the gradient by up to a quarter, or by 0.04 × 10²¹ V/m² where it is small."]}, "run_times": {"this_property": ["r²SCAN single point with electric field gradients (12 atoms, 847 k-points): 11 s on 16 vCPUs (Intel Xeon).", "r²SCAN single point with electric field gradients (12 atoms, 486 k-points): 21 s on 4 vCPUs (Intel Xeon).", "r²SCAN single point (12 atoms, 486 k-points): 32 s on 4 vCPUs (Intel Xeon).", "Together these used 6.5 vCPU-minutes."]}}